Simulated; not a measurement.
{"material": "amorphous Fe₇₃B₁₅Ta₁₂", "nominal_atomic_percent": {"B": 15.0, "Fe": 73.0, "Ta": 12.0}, "how_its_cells_were_made": "The learned potential PET-OMat-S 1.0 cooled 4 melts of about 100 atoms (starting temperature 3700 to 4100 K) at 100 to 110 K/ps, with its pressure corrected to DFT's, to 45% of their starting temperature, and then to 300 K in a few ps. VASP, in r²SCAN at one k-point, with collinear spin from a ferromagnetic start, then relaxed each glass's atoms and volume at 0 K. So fast a quench leaves more disorder than a real glass has, and the composition may really crystallise or unmix.", "cell": "Number 4 of 4. One cell's values scatter about the glass's.", "atoms_in_the_cell": {"B": 16, "Fe": 75, "Ta": 12}, "structure": {"method": "A learned potential's quench, relaxed in r²SCAN by VASP.", "cubic_cell_side_angstrom": 10.58, "positions_angstrom": {"B": [[7.64, 1.36, 0.45], [10.23, 7.47, 8.57], [6.11, 2.87, 4.24], [0.43, 9.35, 1.98], [4.16, 0.43, 5.59], [4.71, 2.27, 0.95], [1.18, 6.05, 0.95], [4.27, 7.53, 9.47], [8.18, 5.89, 5.6], [8.64, 10.37, 8.54], [10.27, 0.73, 5.66], [9.93, 9.41, 0.47], [6.58, 8.32, 7.06], [4.56, 4.56, 6.77], [10.23, 3.8, 2.94], [8.86, 4.51, 6.37]], "Fe": [[0.02, 4.55, 5.1], [1.81, 5.11, 7.17], [7.76, 1.11, 4.14], [9.56, 0.84, 10.26], [7.98, 3.48, 8.02], [6.1, 4.82, 8.63], [8.65, 2.92, 1.78], [10.55, 5.7, 9.61], [0.2, 8.96, 6.5], [6.57, 3.17, 10.49], [1.49, 0.41, 2.89], [2.0, 10.39, 8.16], [8.5, 10.37, 6.41], [2.78, 4.41, 4.96], [8.29, 5.9, 8.03], [7.8, 9.69, 10.4], [5.21, 6.0, 0.18], [5.34, 7.78, 5.02], [9.85, 9.79, 4.3], [9.77, 7.07, 4.32], [9.02, 2.46, 6.09], [4.35, 3.0, 2.96], [8.47, 8.41, 8.02], [1.61, 3.1, 3.33], [1.01, 2.56, 5.75], [5.92, 9.84, 5.77], [6.08, 6.32, 6.73], [5.32, 2.65, 8.24], [2.98, 7.07, 0.33], [0.26, 2.05, 1.53], [6.67, 4.1, 6.22], [8.92, 7.49, 10.23], [3.64, 6.47, 6.21], [0.76, 7.89, 0.08], [1.27, 2.57, 9.69], [1.45, 8.96, 4.17], [3.05, 8.87, 6.07], [4.02, 0.4, 1.68], [3.47, 1.44, 9.81], [9.17, 8.27, 2.11], [7.37, 6.61, 3.66], [10.41, 9.45, 9.0], [7.31, 9.1, 3.81], [4.65, 8.36, 7.71], [8.07, 7.93, 5.77], [0.95, 7.44, 2.49], [10.05, 1.91, 3.94], [0.71, 4.16, 1.13], [5.7, 0.78, 10.33], [1.78, 0.29, 5.77], [5.42, 0.88, 3.97], [2.7, 8.93, 1.82], [5.36, 8.79, 0.16], [10.16, 6.39, 6.8], [6.44, 10.2, 1.89], [2.64, 2.48, 1.24], [4.26, 0.48, 7.63], [7.68, 5.32, 10.42], [1.4, 6.85, 5.4], [6.44, 2.11, 2.1], [3.12, 7.06, 3.88], [10.45, 3.97, 7.73], [2.16, 4.84, 9.87], [3.03, 1.56, 4.26], [7.61, 1.42, 8.9], [3.9, 9.64, 3.9], [3.43, 9.51, 9.75], [6.5, 7.38, 9.11], [1.09, 5.37, 3.25], [6.41, 9.98, 8.32], [7.13, 7.41, 1.19], [4.25, 3.78, 10.21], [4.53, 2.74, 5.69], [4.0, 5.76, 8.48], [6.45, 4.83, 1.98]], "Ta": [[9.3, 5.73, 1.8], [2.77, 2.77, 7.57], [5.18, 5.15, 4.37], [3.25, 5.08, 1.97], [1.38, 0.09, 0.27], [10.44, 1.25, 7.9], [6.59, 1.54, 6.36], [9.02, 0.25, 2.09], [5.06, 7.51, 2.45], [8.16, 4.01, 4.08], [9.38, 3.35, 10.04], [2.0, 7.56, 8.23]]}}, "density": {"method": "The volume that VASP's r²SCAN gave after the learned potential's quench.", "known_error": "Against 31 measured amorphous metals it was 3% high on average, and its root-mean-square error in a change was 9%.", "g_per_cm3": 9.16}}